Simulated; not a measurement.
{"formula": "MgMo2O7", "space_group": "P2_1", "property": "phonon spectrum", "method": {"name": "harmonic phonons by finite displacements in r²SCAN", "program": "Our DFT code for the forces and phonopy 4.13 for the interpolation, with our own scripts for the force constants and sums", "known_error": "In our tests of r²SCAN, 11 of 136 crystals with a measured structure had an imaginary mode, and in 7 crystals whose lowest mode was at 20i to 73i cm⁻¹, VASP's lay within 9 cm⁻¹ of it."}, "notes": ["The force constants are from frozen waves at 8 distinct wavevectors, on a superlattice that is at least 13 Å across.", "The LO–TO splitting is from Born charges and ε∞ found by perturbation theory in our DFT code with r²SCAN.", "The optical frequencies at Γ are without the shift of the longitudinal modes.", "The zone's boundary is listed only where a wave doubles the cell.", "The dispersion's lines are in the reciprocal axes of the conventional cell, and run from Γ up to the wave that doubles the primitive cell. A point with * is interpolated, which is least sure for the lowest branches, and can make a real mode imaginary. At ζ = 0 the longitudinal modes have their shift for that direction.", "A negative frequency is an imaginary one.", "Wavevectors q are in the reciprocal axes of the conventional cell.", "The remaining notes are on the crystal's structure and ground state.", "In a wide-gap oxide of Ti, V, Nb, Ta, Mo or W, the gap in r²SCAN is typically 0 to 15% below the measured edge of absorption, by our tests."], "caution": "Some of these results are doubtful; see the notes after them.", "values": {"has_imaginary_modes": true, "most_imaginary_frequency_cm-1": -67, "most_imaginary_at": "q = (1/2, 0, 1/2)", "highest_frequency_cm-1": 1020, "optical_frequencies_at_gamma_cm-1": [-28, 46, 69, 73, 79, 83, 87, 101, 110, 110, 122, 122, 141, 150, 156, 180, 181, 195, 198, 208, 226, 238, 240, 273, 290, 291, 304, 308, 310, 325, 334, 339, 343, 354, 357, 368, 369, 391, 397, 421, 428, 492, 501, 753, 776, 844, 870, 890, 902, 924, 940, 954, 954, 987, 988, 1005, 1010], "highest_longitudinal_frequency_at_gamma_cm-1": 1020, "frequencies_at_zone_boundary_cm-1": {"q = (1/2, 0, 1/2)": [-67, -39, 28, 45, 48, 53, 68, 79, 82, 88, 98, 112, 114, 122, 133, 150, 177, 187, 197, 210, 212, 220, 235, 240, 253, 264, 270, 283, 289, 291, 294, 311, 318, 321, 333, 337, 346, 346, 351, 356, 385, 397, 437, 446, 501, 517, 768, 787, 836, 884, 897, 906, 927, 940, 945, 985, 989, 1008, 1008, 1011], "q = (0, 0, 1/2)": [-61, -47, 41, 43, 47, 59, 73, 79, 83, 90, 103, 106, 120, 126, 127, 140, 151, 160, 171, 195, 196, 208, 215, 233, 238, 267, 287, 288, 292, 309, 317, 323, 332, 332, 340, 340, 350, 358, 364, 368, 399, 402, 421, 428, 494, 502, 751, 828, 852, 883, 891, 902, 927, 935, 954, 986, 989, 994, 1007, 1008], "q = (1/2, 0, 0)": [-47, 28, 39, 53, 60, 67, 68, 76, 90, 93, 106, 114, 119, 135, 138, 154, 163, 170, 182, 197, 203, 211, 213, 226, 235, 250, 273, 281, 288, 299, 302, 310, 317, 332, 333, 335, 341, 347, 350, 367, 387, 397, 435, 461, 494, 503, 773, 790, 845, 867, 902, 929, 930, 937, 965, 978, 991, 997, 1008, 1013], "q = (1/2, 1/2, 0)": [-20, -20, 45, 45, 63, 63, 84, 84, 93, 93, 104, 104, 126, 126, 155, 155, 169, 169, 196, 196, 210, 210, 224, 224, 256, 256, 268, 268, 282, 282, 303, 303, 320, 320, 329, 329, 347, 347, 354, 354, 407, 407, 444, 444, 499, 499, 774, 774, 842, 842, 921, 921, 934, 934, 969, 969, 996, 996, 1014, 1014], "q = (0, 1/2, 0)": [-19, -19, 43, 43, 55, 55, 75, 75, 83, 83, 99, 99, 118, 118, 142, 142, 169, 169, 183, 183, 194, 194, 229, 229, 239, 239, 279, 279, 299, 299, 308, 308, 318, 318, 330, 330, 358, 358, 368, 368, 408, 408, 425, 425, 498, 498, 762, 762, 880, 880, 898, 898, 930, 930, 964, 964, 996, 996, 1015, 1015], "q = (1/2, 1/2, 1/2)": [22, 22, 39, 39, 73, 73, 89, 89, 99, 99, 101, 101, 114, 114, 136, 136, 184, 184, 195, 195, 212, 212, 230, 230, 261, 261, 273, 273, 283, 283, 301, 301, 314, 314, 339, 339, 343, 343, 364, 364, 404, 404, 441, 441, 504, 504, 777, 777, 838, 838, 905, 905, 935, 935, 970, 970, 999, 999, 1013, 1013], "q = (0, 1/2, 1/2)": [22, 22, 46, 46, 61, 61, 71, 71, 88, 88, 106, 106, 121, 121, 140, 140, 160, 160, 192, 192, 205, 205, 226, 226, 231, 231, 277, 277, 301, 301, 307, 307, 321, 321, 342, 342, 358, 358, 371, 371, 406, 406, 425, 425, 496, 496, 776, 776, 868, 868, 897, 897, 938, 938, 962, 962, 995, 995, 1013, 1013]}, "dispersion_cm-1": {"(ζ, 0, 0)": {"ζ = 0": [-27, 0, 0, 0, 46, 69, 73, 79, 83, 87, 102, 110, 110, 122, 122, 141, 153, 156, 180, 182, 195, 198, 209, 227, 240, 243, 273, 290, 291, 304, 310, 311, 325, 334, 339, 344, 354, 357, 368, 369, 392, 397, 421, 458, 495, 501, 753, 814, 844, 870, 890, 924, 937, 947, 954, 981, 988, 997, 1005, 1010], "ζ = 1/4*": [-40, 22, 29, 41, 57, 68, 74, 78, 86, 93, 102, 112, 116, 130, 132, 146, 156, 167, 175, 184, 199, 206, 209, 222, 229, 252, 276, 286, 295, 303, 307, 311, 325, 333, 337, 338, 342, 354, 355, 369, 388, 397, 430, 460, 494, 503, 761, 804, 844, 868, 897, 925, 934, 942, 960, 980, 991, 996, 1007, 1011], "ζ = 1/2": [-47, 28, 39, 53, 60, 67, 68, 76, 90, 93, 106, 114, 119, 135, 138, 154, 163, 170, 182, 197, 203, 211, 213, 226, 235, 250, 273, 281, 288, 299, 302, 310, 317, 332, 333, 335, 341, 347, 350, 367, 387, 397, 435, 461, 494, 503, 773, 790, 845, 867, 902, 929, 930, 937, 965, 978, 991, 997, 1008, 1013]}, "(0, ζ, 0)": {"ζ = 0": [-28, 0, 0, 0, 47, 69, 73, 79, 84, 87, 101, 110, 111, 122, 123, 144, 150, 156, 180, 181, 196, 200, 208, 226, 238, 243, 274, 291, 297, 304, 308, 321, 330, 334, 339, 343, 354, 357, 369, 371, 391, 402, 423, 428, 492, 501, 754, 776, 870, 886, 896, 903, 926, 940, 955, 965, 987, 1001, 1010, 1020], "ζ = 1/4*": [-33, 21, 32, 40, 45, 64, 73, 79, 79, 89, 94, 103, 117, 119, 137, 151, 154, 158, 180, 184, 189, 201, 219, 230, 238, 239, 276, 290, 298, 306, 308, 315, 316, 324, 329, 342, 358, 359, 364, 372, 400, 406, 423, 427, 494, 501, 756, 771, 873, 886, 895, 901, 927, 936, 959, 965, 990, 1000, 1012, 1018], "ζ = 1/2": [-19, -19, 43, 43, 55, 55, 75, 75, 83, 83, 99, 99, 118, 118, 142, 142, 169, 169, 183, 183, 194, 194, 229, 229, 239, 239, 279, 279, 299, 299, 308, 308, 318, 318, 330, 330, 358, 358, 368, 368, 408, 408, 425, 425, 498, 498, 762, 762, 880, 880, 898, 898, 930, 930, 964, 964, 996, 996, 1015, 1015]}, "(0, 0, ζ)": {"ζ = 0": [-11, 0, 0, 0, 46, 69, 74, 79, 83, 87, 104, 110, 115, 122, 122, 141, 153, 156, 180, 195, 198, 206, 221, 236, 240, 253, 273, 290, 292, 304, 310, 316, 325, 338, 339, 351, 357, 357, 368, 369, 397, 403, 421, 428, 495, 501, 753, 836, 844, 888, 890, 903, 924, 942, 954, 987, 988, 990, 1005, 1011], "ζ = 1/4*": [-41, -23, 22, 34, 46, 60, 69, 76, 85, 92, 95, 108, 117, 124, 134, 140, 153, 160, 173, 193, 198, 210, 216, 232, 237, 263, 280, 289, 294, 306, 311, 320, 327, 336, 339, 347, 353, 358, 366, 368, 398, 403, 421, 428, 495, 502, 752, 831, 849, 885, 891, 902, 926, 939, 954, 987, 988, 992, 1006, 1010], "ζ = 1/2": [-61, -47, 41, 43, 47, 59, 73, 79, 83, 90, 103, 106, 120, 126, 127, 140, 151, 160, 171, 195, 196, 208, 215, 233, 238, 267, 287, 288, 292, 309, 317, 323, 332, 332, 340, 340, 350, 358, 364, 368, 399, 402, 421, 428, 494, 502, 751, 828, 852, 883, 891, 902, 927, 935, 954, 986, 989, 994, 1007, 1008]}}, "density_of_states": {"bin_width_cm-1": 100, "percent_of_modes": [15, 17, 15, 19, 7, 1, 0, 3, 5, 12, 4], "percent_imaginary": 2.3}, "mean_frequency_cm-1": null, "zero_point_energy_meV_per_atom": null, "vibrational_entropy_J_per_K_mol_atoms": null, "isochoric_heat_capacity_J_per_K_mol_atoms": null}, "structure": {"cell": {"a": 6.824, "b": 6.564, "c": 7.281, "beta": 102.82}, "sites": [["Mg", "2a", 0.03, 0, 0.1012], ["Mo", "2a", 0.0915, 0.4927, 0.3444], ["Mo", "2a", 0.4431, 0.4013, 0.7664], ["O", "2a", 0.0199, 0.3087, 0.1625], ["O", "2a", 0.0788, 0.7163, 0.2144], ["O", "2a", 0.0777, 1.0094, 0.5148], ["O", "2a", 0.2562, 0.4794, 0.8806], ["O", "2a", 0.3286, 0.0278, 0.1458], ["O", "2a", 0.342, 0.454, 0.5043], ["O", "2a", 0.4769, 0.1467, 0.7914]], "relaxed_in": "r²SCAN", "starting_structure": "a calculated one from the Alexandria database"}, "ground_state": {"method": "r²SCAN", "program": "our DFT code", "energy_above_hull_meV_per_atom": 100, "magnetic_order": "none"}, "notes_on_the_results": {"notes": ["There are imaginary modes at 6 of the 8 wavevectors that were calculated. The lowest calculated mode is 67i cm⁻¹ at q = (1/2, 0, 1/2). It has 75% of its kinetic energy on O and 21% on Mo. O moves furthest. So the crystal would distort at 0 K, unless zero-point motion prevents it. Heat can make such a structure stable, which harmonic phonons can't show.", "The sums over the modes don't count as values, since they need every mode to be real. With every imaginary mode, which is 2.3% of all, taken as a real one of the same size, the sums over the zone give a mean frequency of 391 cm⁻¹, a zero-point energy of 72.8 meV per atom, and at 298 K an entropy of 23.3 and a heat capacity of 18.3 J/(K·mol of atoms). The lowest gap in the spectrum runs from 373 to 385 cm⁻¹.", "The remaining notes are on the crystal's structure and ground state.", "The crystal's relaxation moved far from the starting structure.", "Another structure of this formula, a measured one (COD 2106441) in space group P2_1/c, lies 94 meV per atom below the crystal."]}, "run_times": {"this_property": ["Our DFT code, r²SCAN single point (20 atoms, 48 k-points): 24 s on 4 vCPUs (AMD EPYC).", "Our DFT code, r²SCAN single point, 270 runs: from 7 s (20 atoms, 48 k-points) to 26 s (40 atoms, 24 k-points) on 16 vCPUs (AMD EPYC), summing to 80 min.", "Our DFT code, r²SCAN DFPT permittivity and Born charges with their ground state (20 atoms, 30 k-points, further k-points of its own for the field's response): 17 s on 16 vCPUs (AMD EPYC).", "phonopy, phonon spectrum and thermal properties from given force constants (20 atoms): 6 s on 4 vCPUs (AMD EPYC).", "phonopy, phonon density of states from given force constants (20 atoms): 3 s on 4 vCPUs (AMD EPYC).", "phonopy, phonon dispersion from given force constants (20 atoms): 2 s on 4 vCPUs (AMD EPYC).", "Together these used 22 vCPU-hours."]}}